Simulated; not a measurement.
{"subject": "Diffusion of one Ru adatom on two layers of pseudomorphic Cu on Pt(111)", "series": ["Adatoms on two layers of pseudomorphic Cu on Pt(111), in which the adatom changes", "Ru adatoms on Pt(111), with a pseudomorphic cap beneath them, in which the cap changes"], "substrate": "The cell has Cu₃₂Pt₄₈ and one adatom, in 11.08 × 11.08 Å at 60°, and is 24.6 Å high. It was cut from the fcc crystal (a = 3.918 Å in PBEsol), with close-packed rows along x, and its lowest 32 atoms are held. The added element's arrangement is a chosen model, begun on the sites that continue the metal's own stacking, and wasn't compared with others, such as mixed, clustered or misfitted ones. The clean slab was relaxed in each semilocal method, also from one random shake, which found nothing lower by over 0.02 eV. The lowest site's slab was also relaxed without its adatom. That found nothing lower in PBEsol, r²SCAN+rVV10 and RPBE, though in RPBE the whole top layer has moved with the adatom on it, which may depend on the cell's size. No other reconstruction was tried, whatever the real face does.", "method": {"PBEsol": "Plane-wave PAW in the DFT code, with a cutoff of 420 eV (the middle of a smooth one), 3 × 3 k-points centred on Γ, Gaussian smearing of 0.15 eV extrapolated to zero, and a dipole correction. Spin is collinear, with a free moment. Each site and saddle is converged to 0.03 eV/Å on DFT's own forces, and each saddle's DFT curvature along its path is negative or nearly zero, unless a doubt says otherwise. Forces had an SCF tolerance of 1e-6 eV an atom, which is looser than the default. Each energy had the default, and the program's search for lower electronic states. In a magnetic slab that search keeps the order of the slab's moments.", "r²SCAN+rVV10": "Converged in the same way at its own lattice constant (+0.2%), with a cutoff of 570 eV. PBEsol's points didn't give its barriers, so it had a search of its own, from those paths.", "RPBE": "Converged in the same way at its own lattice constant (+1.9%), with a cutoff of 420 eV. PBEsol's points didn't give its barriers, so it had a search of its own, from those paths.", "search": "The learned potential PET-MAD-S v1.6.0, corrected to this case's 8 PBEsol points, proposed the structures. From 6 unlike places it found 2 sites and traced 3 paths between sites. Exchange with the surface's atoms isn't covered. Every energy here is DFT's, but which sites a saddle joins, and the stability of each point in other directions, rest on that corrected potential.", "left_out": "The energies have no zero-point or thermal part, and no spin–orbit coupling. The cell is neutral, and the surface has no defects but those named."}, "known_errors": ["No measurement on a strained, capped, alloyed or partly covered metal was compared. Against 87 measured barriers on flat faces, mostly of metals, r²SCAN+rVV10's median error is 26% (0.08 eV), more often too high than too low, which misses our mark of 20%. Between cases that share an adatom or a substrate and differ by over 0.1 eV, it has the right order in 169 of 186 pairs, with a mean error of 47% of the mean difference. The measurements have errors too, and those of different laboratories sometimes differ severalfold. On the 67 that all three have, the median errors are 25% in r²SCAN+rVV10, 26% in PBEsol and 19% in RPBE.", "Against 26 measured adsorption energies of metal atoms, nearly all on metals, r²SCAN+rVV10's median error is 26% (0.53 eV; always guessing the measured median gives 15%), and it binds too strongly in 21. That misses our mark of 10%.", "A harder search from other starts, begun on another potential, was made for 24 random cases of this sort. It changed none of 31 barriers by over 0.03 eV, and 2 more had a value in only one of the searches. Rearranged structures are only met by chance, and it met one over 0.1 eV below the usual search's lowest in 1 of those cases. In one its lowest site was 1.6 eV (20%) higher.", "In 15 random cases on flat metals, two more layers with a finer k-mesh and more vacuum changed barriers by a mean of 0.01 eV (2% of their mean size) and at most 0.03 eV, and adsorption energies by a mean of 0.04 eV (1% or less of their mean size) and at most 0.14 eV. In 1 case the larger cell gave no barrier. In one more the two cells' lowest sites were unlike structures, 2.8 eV apart.", "In 11 random cases on flat metals, a wider cell changed barriers by a mean of 0.01 eV (3% of their mean size) and at most 0.07 eV, and adsorption energies by a mean of 0.04 eV (1% of their mean size) and at most 0.11 eV. In one more the two cells' lowest sites were unlike structures, 1.1 eV apart."], "meanings": "An adsorption energy is from the clean slab and the free atom, and is negative where the atom binds. A barrier for hopping is the highest saddle on the lowest route that was found from the adatom's lowest site to a copy of it, less that site's energy. A structure counts as rearranged, and not as a site, if an atom of the slab has left its place, or if the adatom lies over 2 Å below where it would touch the slab from above (by covalent radii). In an exchange the adatom takes a surface atom's place, and that atom becomes the adatom. Its barrier also counts from the lowest site.", "doubts": ["Some of these results are doubtful; see the notes after them."], "energies_eV": {"barrier for hopping, in the easiest direction": {"r²SCAN+rVV10": 0.222}, "barrier for hopping, in any other direction": {"r²SCAN+rVV10": 0.222}, "barrier for exchange with a surface atom": {"r²SCAN+rVV10": 0.07}, "adsorption energy": {"PBEsol": -4.987, "r²SCAN+rVV10": -4.273, "RPBE": -3.257}, "adsorption energy in the rearranged structure": {"PBEsol": -5.48}}, "not_found": ["PBEsol has no barrier for hopping in the easiest direction, as the paths that were tried lead down into a rearranged structure.", "RPBE has no barrier for hopping in the easiest direction, as the paths that were tried lead down into a rearranged structure."], "agreement_between_methods": ["The adsorption energy spans 1.730 eV among these 3 methods, or 41% of their mean size.", "They agree on the sign of each energy that more than one of them gives."], "sites_and_saddles_in_PBEsol": {"lowest site": {"nearest_neighbours_A": "1 Cu at 2.32, 2 Cu at 2.36, 1 Cu at 2.53, 1 Cu at 2.59", "height_over_the_clean_slab's_outermost_atom_A": 0.11, "most_displaced_atom_of_the_slab": "Cu, by 1.09 Å, with its neighbours 1 Cu at 2.31, 1 Cu at 2.33, 1 Ru at 2.36, 1 Cu at 2.42, 1 Cu at 2.48 Å", "adatom's_Bader_charge_e": -0.15, "adatom's_Hirshfeld_moment_muB": 0.81, "cell's_moment_muB": 1.15, "change_in_the_work_function_eV": 0.19, "atoms_around_the_adatom_A": "Ru 0.00 0.00 0.00; Cu 0.83 0.46 -2.11; Cu -1.66 1.68 0.09; Cu 0.63 -2.28 0.09; Cu 2.19 1.25 -0.12; Cu -2.24 -1.31 0.00; Cu -2.07 0.32 -1.87; Cu -0.75 -1.96 -1.88; Cu -0.65 2.71 -1.93; Cu 2.03 -1.93 -1.93; Cu 0.75 3.55 -0.07; Cu 3.46 -1.14 -0.07; Cu 2.05 2.79 -2.02; Cu 3.45 0.37 -2.02; Cu -3.90 1.07 -0.07; Cu -1.02 -3.92 -0.06; Pt -0.71 -0.42 -4.01"}, "rearranged structure": {"energy_over_the_lowest_site_eV": -0.493, "nearest_neighbours_A": "2 Cu at 2.51, 1 Cu at 2.56, 2 Cu at 2.69, 2 Cu at 2.70, 1 Cu at 2.73, 1 Cu at 2.74", "height_over_the_clean_slab's_outermost_atom_A": 0.07, "most_displaced_atom_of_the_slab": "Cu, by 2.48 Å, with its neighbours 1 Cu at 2.39, 1 Ru at 2.51, 1 Cu at 2.52, 1 Pt at 2.57, 1 Pt at 2.58, 1 Pt at 2.59, 1 Cu at 2.68, 1 Cu at 2.69, 1 Cu at 2.74, 1 Cu at 2.77, 1 Cu at 2.83, 1 Cu at 2.86 Å", "adatom's_Bader_charge_e": -0.12, "adatom's_Hirshfeld_moment_muB": 0.88, "cell's_moment_muB": 1.42, "change_in_the_work_function_eV": 0.14, "atoms_around_the_adatom_A": "Ru 0.00 0.00 0.00; Cu -1.38 -0.66 -1.98; Cu 1.38 -0.66 -1.99; Cu 0.00 1.64 -1.97; Cu 1.79 -2.01 -0.06; Cu -1.79 -2.01 -0.06; Cu -1.29 2.37 -0.04; Cu 1.29 2.37 -0.04; Cu 2.73 0.21 -0.03; Cu -2.73 0.20 -0.04; Cu 0.01 -3.25 0.72; Cu 0.00 -3.11 -1.75; Cu 2.69 1.70 -1.97; Cu -2.69 1.70 -1.97"}}, "in_the_other_searches": {"r²SCAN+rVV10": {"lowest site": {"place": "an hcp hollow (above an atom of the second layer)", "nearest_neighbours_A": "3 Cu at 2.39, 1 Cu at 2.49", "size_of_the_adatom's_moment_muB": 1.97}, "saddle of the easiest hop": {"nearest_neighbours_A": "2 Cu at 2.37, 1 Cu at 2.40, 1 Cu at 2.51, 1 Cu at 2.62, 1 Cu at 2.63", "size_of_the_adatom's_moment_muB": 1.7}}, "RPBE": {"lowest site": {"nearest_neighbours_A": "3 Cu at 2.45, 3 Cu at 2.61, 3 Cu at 2.72", "size_of_the_adatom's_moment_muB": 0.77}}}, "clean_surface": {"work_function_eV": {"PBEsol": 4.51, "r²SCAN+rVV10": 4.47, "RPBE": 4.22}, "top_layer's_d_band_centre_from_the_Fermi_level_eV": {"PBEsol": {"Cu": -2.22}}, "largest_Hirshfeld_moment_of_an_atom_muB": {"PBEsol": 0.0, "r²SCAN+rVV10": 0.27, "RPBE": 0.0}}, "free_atom": {"moment_muB": {"PBEsol": 4.0, "r²SCAN+rVV10": 4.0, "RPBE": 4.0}}, "notes_on_the_results": {"doubts": ["The search in r²SCAN+rVV10 ended with a site or path that DFT hadn't converged and that might change a barrier.", "The search met a structure in which the atom has gone beneath the surface, or displaced or reacted with its atoms, and which is 0.49 eV lower in PBEsol, 0.38 eV lower in r²SCAN+rVV10 and 0.69 eV lower in RPBE. So any barriers are those of a metastable adatom, and the barrier to that structure, which wasn't calculated, may be lower.", "In r²SCAN+rVV10 a path between sites that is lower than the hop leads down into a rearranged structure, on the corrected potential. It wasn't counted as a hop, so the atom may well sink or react before it hops, and no rates are given.", "At the lowest site one of the slab's atoms has moved by 1.1 Å, so the adatom is partly embedded or the surface has buckled under it.", "The methods give the adatom unlike spins at its lowest site, with 0.8 μB in PBEsol, 2.0 μB in r²SCAN+rVV10 and 0.8 μB in RPBE.", "The clean slab is magnetic in r²SCAN+rVV10 (up to 0.27 μB on an atom), but not in PBEsol and RPBE. That magnetism may be an error of the functional, which its values then carry."]}, "run_times": ["r²SCAN+rVV10 relaxation of a bulk metal in the DFT code (1 atoms): 10 s on 8 vCPUs (AMD EPYC).", "r²SCAN+rVV10 relaxation of a clean slab (80 atoms): 1,459 s on 16 vCPUs (AMD EPYC).", "PBEsol relaxation of a bulk metal in the DFT code (1 atoms): 7 s on 8 vCPUs (AMD EPYC).", "PBEsol relaxation of a clean slab, 2 runs (80 atoms): 58 to 289 s each on 16 vCPUs (AMD EPYC).", "search for sites and paths on the learned potential PET-MAD-S v1.6.0 (81 atoms): 520 s on 8 vCPUs (AMD EPYC).", "PBEsol single points that steer the search in the DFT code (81 atoms): 17 s on one H100.", "search for sites and paths on the learned potential PET-MAD-S v1.6.0, corrected to the DFT points so far, 14 runs (81 atoms): 250 to 5,618 s each on 8 vCPUs (AMD EPYC, Intel Xeon).", "PBEsol points that settle a minimum, and its search for lower states, in the DFT code, 3 runs (81 atoms): 34 to 63 s each on one H100.", "PBEsol single point of a clean slab, with the search for lower states, in the DFT code (80 atoms): 420 s on 16 vCPUs (Intel Xeon 6975P-C).", "PBEsol states of a free atom in the DFT code (1 atoms): 14 s on 8 vCPUs (AMD EPYC).", "r²SCAN+rVV10 single point of a clean slab, with the search for lower states, in the DFT code (80 atoms): 1,863 s on 16 vCPUs (Intel Xeon).", "r²SCAN+rVV10 states of a free atom in the DFT code (1 atoms): 60 s on 8 vCPUs (AMD EPYC).", "r²SCAN+rVV10 points that settle a minimum, and its search for lower states, in the DFT code, 5 runs (81 atoms): 62 to 139 s each on one H100.", "r²SCAN+rVV10 single points that steer the search in the DFT code, 12 runs (81 atoms): 25 to 67 s each on one H100.", "r²SCAN+rVV10 points that settle a saddle, and its search for lower states, in the DFT code, 7 runs (81 atoms): 83 to 152 s each on one H100.", "RPBE relaxation of a bulk metal in the DFT code (1 atoms): 8 s on 8 vCPUs (AMD EPYC).", "RPBE relaxation of a clean slab, 2 runs (80 atoms): 81 to 324 s each on 16 vCPUs (AMD EPYC).", "RPBE single point of a clean slab, with the search for lower states, in the DFT code (80 atoms): 510 s on 16 vCPUs (Intel Xeon 6975P-C).", "RPBE states of a free atom in the DFT code (1 atoms): 16 s on 8 vCPUs (AMD EPYC).", "RPBE points that settle a minimum, and its search for lower states, in the DFT code, 5 runs (81 atoms): 48 to 74 s each on one H100.", "RPBE single points that steer the search in the DFT code, 12 runs (81 atoms): 17 to 22 s each on one H100.", "PBEsol relaxation of a clean slab (80 atoms): 17 s on one H100.", "PBEsol single point of a clean slab, with the search for lower states, in the DFT code (80 atoms): 25 s on one H100.", "r²SCAN+rVV10 relaxation of a clean slab (80 atoms): 22 s on one H100.", "r²SCAN+rVV10 single point of a clean slab, with the search for lower states, in the DFT code (80 atoms): 41 s on one H100.", "RPBE relaxation of a clean slab (80 atoms): 14 s on one H100.", "RPBE single point of a clean slab, with the search for lower states, in the DFT code (80 atoms): 28 s on one H100."]}